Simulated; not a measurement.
{"formula": "SrMnO3", "space_group": "Pm-3m", "property": "electric field gradients and quadrupole couplings", "method": {"name": "r²SCAN+U (U = 1.7 eV on Mn)", "program": "dft", "known_error": "In our tests on 74 crystals, none a known magnet or with a U, 83 quadrupole couplings lay typically 10% from the measured ones, but small ones can be far off, and in four salts with nearly degenerate d orbitals Fe's Mössbauer splittings were mostly 1.6 to 3 times too large."}, "notes": ["The gradients are for atoms at rest. Vzz is the tensor's principal value of largest size. A coupling is the size of eQVzz/h, for the isotope's tabulated quadrupole moment Q (Stone, IAEA, INDC(NDS)-0833, 2021).", "The gradients are those of the magnetic state, whose order, uneven filling of the orbitals or slight distortion can give a site a gradient or an asymmetry that the structure's symmetry forbids. Where it makes a site's atoms differ, the largest is given. An NQR line leaves out the hyperfine field of that order, which would split it.", "The remaining notes are on the crystal's structure and ground state.", "In our tests on oxides, the gap in r²SCAN with a U missed measured ones by 0.5 eV on average, and was about as often too wide as too narrow.", "r²SCAN+U can choose the wrong magnetic order, or give one to a crystal that really has none."], "values": {"sites": {"Sr": {"Vzz_1e21_V_per_m2": 0.0}, "Mn": {"Vzz_1e21_V_per_m2": 0.0}, "O": {"Vzz_1e21_V_per_m2": 12.7, "asymmetry": 0.0, "Vzz_axis": "along ⟨100⟩ (towards a neighbouring Mn)", "isotope": "17O", "quadrupole_coupling_size_MHz": 7.88, "highest_NQR_line_MHz": 2.36}}}, "structure": {"cell": {"a": 3.798}, "sites": [["Sr", "1a", 0, 0, 0], ["Mn", "1b", 0.5, 0.5, 0.5], ["O", "3c", 0, 0.5, 0.5]], "relaxed_in": "r²SCAN+U (U = 1.7 eV on Mn)", "starting_structure": "a calculated one from the Open Quantum Materials Database"}, "ground_state": {"method": "r²SCAN+U", "program": "dft", "energy_above_hull_meV_per_atom": 40, "magnetic_order": "antiferromagnetic"}, "notes_on_the_results": {"notes": ["Among the atoms of O, Vzz lies along 3 different directions.", "By Löwdin's projections, O's p orbital along the axis of Vzz holds 1.47 electrons, and the two across it 1.76 each on average. These counts move charge from anions to cations, so they compare only between sites with like neighbours, and to about 0.03 electron. In our tests such counts followed large changes of a gradient, but not always those of about 10%.", "The remaining notes are on the crystal's structure and ground state.", "The crystal's relaxation began in space group R-3c with 10 atoms in the primitive cell, and ended within 0.03 Å of the higher symmetry of space group Pm-3m.", "The crystal lies 40 meV per atom above another structure of this formula, one from the Materials Project in space group C222_1."]}, "run_times": {"this_property": ["r²SCAN+U single point with electric field gradients (10 atoms, 7×7×7 k-mesh, spin-polarised): 47 s on 4 vCPUs (Intel Xeon).", "r²SCAN+U single point (10 atoms, 7×7×7 k-mesh, spin-polarised): 55 s on 4 vCPUs (Intel Xeon).", "Together these used 6.8 vCPU-minutes."]}}